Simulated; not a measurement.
{"formula": "BaRh2Zn5", "space_group": "Immm", "property": "Bader charges", "method": {"name": "r²SCAN, with Bader's analysis of the density", "program": "our DFT code", "known_error": "In our tests on over 100 crystals, our DFT code's and VASP's mean charges of an element differed by 0.01 e in the median, and by about 0.3 e at most, in perchlorates, where our DFT code's match a calculation with all the electrons."}, "notes": ["A Bader charge is not an oxidation state: in a salt it's usually smaller, and in an alloy it also counts how the atoms share the space.", "Our own script averages the atoms' charges, and gives any maximum of the density on a bond between two like atoms of a non-metal or metalloid to those atoms.", "Electrons between the atoms, as in an electride, count as an atom's unless the density has a maximum there."], "structure": {"cell": {"a": 4.202, "b": 7.324, "c": 10.422}, "sites": [["Ba", "2a", 0, 0, 0], ["Rh", "4j", 0.5, 0, 0.2679], ["Zn", "2d", 0.5, 0, 0.5], ["Zn", "8l", 0, 0.18, 0.3181]], "relaxed_in": "r²SCAN", "starting_structure": "a calculated one from the Alexandria database"}, "values": {"mean_charges_e": {"Ba": 1.28, "Rh": -1.01, "Zn": 0.15}, "mean_basin_volumes_Å3": {"Ba": 27.8, "Rh": 22.3, "Zn": 17.6}}, "ground_state": {"method": "r²SCAN", "program": "our DFT code", "energy_above_hull_meV_per_atom": 88, "magnetic_order": "none"}, "run_times": {"this_property": ["Our DFT code, r²SCAN single point with Bader charges (8 atoms, 540 k-points): 27 s on 4 vCPUs (AMD EPYC)."]}}